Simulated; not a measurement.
{"formula": "RbVO3", "space_group": "Pbcm", "property": "lattice thermal conductivity", "of": {"temperature_K": 600}, "method": {"name": "the phonons' Boltzmann equation with three-phonon, four-phonon and isotope scattering, and wave-like tunnelling between branches, on forces from r²SCAN", "program": "The DFT code, phono3py 4.13 and FourPhonon 1.3, with our own scripts for the force constants", "known_error": "In our tests near 300 K, some in PBEsol, crystals that were too anharmonic for this method or had imaginary modes came out at 0.3 to 4 times the measured value."}, "notes": ["An element's sites are numbered in the order in which the structure lists them.", "Wavevectors q are in the reciprocal axes of the conventional cell.", "The remaining notes are on the crystal's structure and ground state.", "In a chromate or an alkali metal's vanadate, the gap in r²SCAN can be too wide, as four were by 15 to 23% in our tests."], "caution": "Some of these results are doubtful; see the notes after them.", "structure": {"cell": {"a": 5.303, "b": 11.381, "c": 5.702}, "sites": [["Rb", "4d", 0.068, 0.1009, 0.25], ["V", "4d", 0.4666, 0.8346, 0.25], ["O", "4c", 0.4318, 0.25, 0], ["O", "4d", 0.1579, 0.8497, 0.25], ["O", "4d", 0.3975, 0.4633, 0.25]], "relaxed_in": "r²SCAN", "starting_structure": "a measured one from the Crystallography Open Database"}, "values": {"conductivity_W_per_m_K": null}, "ground_state": {"method": "r²SCAN", "program": "dft", "energy_above_hull_meV_per_atom": 0, "magnetic_order": "none"}, "notes_on_the_results": {"notes": ["The conductivity isn't settled, since the calculation gives its phonons a mean width of 18.7% of their frequencies, counting none as over 100%, which is too wide for the method, whose limit is 8%. That width may be the method's error, since the crystal has stiff bonds, with phonons up to 1007 cm⁻¹, and where such bonds swing, as in a molecular ion, this method can overstate four-phonon scattering. Without four-phonon scattering, whose calculated rates are unsure once they are so high, the mean width would be 7.6%. The fitted force constants give no imaginary phonon.", "The solution itself came to 0.82 W/(m K), as a mean over directions. That and the figures below may be far off, and count as no values. In our tests, crystals that were too anharmonic mostly came out at 0.4 to 0.9 times their measured conductivities, but CuI at 4 times. The force constants were fitted to the forces in 70 randomly displaced supercells, with Born charges found by perturbation theory with r²SCAN.", "By direction, the solution came to 0.55 W/(m K) along a, 0.76 along b and 1.16 along c.", "The heat capacity is 2.20 MJ/(m³ K). In displacements as large as classical thermal motion's, the cubic forces are 23% of the harmonic ones. The strongest bonds set that figure, which says little of a loosely held atom. Over all the modes, most of which carry little heat, the phonons' widths are on average 18.7% of their frequencies, and would be 7.6% without four-phonon scattering. Four-phonon collisions make 49% of the scattering of those that carry the heat.", "Half of the heat is carried by phonons below 281 cm⁻¹, and nine tenths below 817, in a spectrum that reaches 1007 and whose widest gap runs from 536 to 686. Half is carried by free paths of over 0.93 nm, in modes that hold 3.3% of the heat capacity. Half is carried by phonons that are faster than 3.2 km/s, and half by those that live longer than 0.25 ps. These medians follow whichever modes still carry the heat, so more scattering can raise them. Those figures are of the mean over directions. In the worst one, half of the heat is carried by modes that hold 0.84% of the heat capacity, and the carriers' velocities have a median component that way of 1.5 km/s, and their lifetimes a median of 0.32 ps. In the best, those are 2.7%, 3.5 km/s and 0.22 ps.", "By frequency, in steps of 100 cm⁻¹ from zero, the shares of the heat are 34, 8, 11, 8, 0, 2, 0, 22 and 11%, with 3% above 900. By branch, counted from the lowest at each wavevector, the first 6 carry 8, 8, 9, 1, 1 and 1%, and the other 54 together 72%.", "These are the 8 modes with the largest shares of the heat on this mesh of 405 wavevectors, each with its number of equivalent wavevectors, its frequency, speed and lifetime, and their joint share: branch 1 at q = (0, 1/5, 0), ×2, 14 cm⁻¹, 2.2 km/s, 19 ps, 2.1%; branch 2 at q = (0, 0, 1/9), ×2, 15 cm⁻¹, 2.3 km/s, 14 ps, 1.9%; branch 50 at q = (1/9, 0, 1/9), ×4, 769 cm⁻¹, 17 km/s, 0.24 ps, 1.7%; branch 3 at q = (0, 1/5, 1/9), ×4, 35 cm⁻¹, 3.7 km/s, 2.4 ps, 1.4%; branch 50 at q = (1/9, 1/5, 1/9), ×8, 743 cm⁻¹, 13 km/s, 0.15 ps, 1.3%; branch 50 at q = (0, 1/5, 1/9), ×4, 767 cm⁻¹, 17 km/s, 0.18 ps, 1.2%; branch 3 at q = (0, 1/5, 0), ×2, 19 cm⁻¹, 3.2 km/s, 5.2 ps, 1.2%; branch 3 at q = (1/9, 0, 0), ×2, 22 cm⁻¹, 3.2 km/s, 4.1 ps, 1.2%. The modes nearest Γ also stand for the longer waves that the mesh misses, so their shares, and those of the lowest frequencies, depend on the mesh. The four-phonon rates are sampled at random, so the lifetime and share of a mode that is scattered mostly that way can be far off.", "It would be 74% higher without four-phonon scattering, 1% higher with one isotope of each element, and the same by relaxation times, which treat every collision as resisting the flow. Tunnelling between modes gives 48% of it, or 0.39 W/(m K), which is left out of the shares of the heat above. Our own correction for the longest sound waves, which phono3py's mesh samples poorly, gives 3% of the conductivity. In grains of 100 nm, whose walls scatter every phonon, it is 0.81 W/(m K), or 99% as much. That includes 0.39 W/(m K) of tunnelling, which was calculated again with the walls' scattering added to the modes' widths. Of the heat in those grains, tunnelling aside, half is carried below 282 cm⁻¹ and nine tenths below 819, and the lowest three branches carry 23%. With tunnelling, the conductivity within such a grain is 0.54 W/(m K) along a, 0.74 along b and 1.14 along c. Tunnelling isn't calculated again for the mean values without four-phonon scattering and with one isotope of each element, but is held at 0.39 W/(m K).", "By the fitted force constants, the lowest optical mode at Γ is 47 cm⁻¹, moving the atoms mostly along c, with 51% of its kinetic energy on Rb, 26% on V and 23% on O (17% on O1); and the lowest mode of the waves that double the cell, at q = (1/2, 0, 0), is 28 cm⁻¹, with 57% of its kinetic energy on Rb, 23% on V and 19% on O. Under 40 cm⁻¹ the fit can be off by tens of cm⁻¹, and can hide a weak instability. A mode can be low because its atoms are heavy, so these shares needn't show which atom is held most loosely.", "At 600 K its phonons are strongly damped. Heat then also shifts their frequencies, which is left out, and can change the value by a third or more. The widths and the four-phonon share may be too high, and the conductivity too low, since the crystal has stiff bonds, with phonons up to 1007 cm⁻¹, and where such bonds swing, as in a molecular ion, this method can overstate four-phonon scattering.", "A separate calculation of its harmonic spectrum, by frozen waves, found no imaginary mode at its own wavevectors.", "The remaining notes are on the crystal's structure and ground state.", "Learned potentials relaxed some other structures of this formula and put them higher, and DFT didn't calculate them, so one may still be lower."]}, "run_times": {"this_property": ["Drawing of randomly displaced supercells: 2 s on 4 vCPUs (AMD EPYC).", "r²SCAN single point, 28 runs: from 13 s (60 atoms, 2 k-points) to 24 s (60 atoms, 4 k-points) on 4 vCPUs (AMD EPYC), summing to 8.8 min.", "r²SCAN single point, 46 runs: from 9 s (60 atoms, 6 k-points) to 23 s (100 atoms, 6 k-points) on 16 vCPUs (AMD EPYC), summing to 11 min.", "r²SCAN DFPT permittivity and Born charges with their ground state (20 atoms, 24 k-points, further k-points of its own for the field's response): 14 s on 16 vCPUs (AMD EPYC).", "phono3py and FourPhonon, phonon Boltzmann transport with three-phonon scattering and randomly sampled four-phonon processes, after a fit of force constants to given forces (20 atoms, 405 three-phonon q-points): 3.3 min on 16 vCPUs (AMD EPYC).", "Together these used 4.4 vCPU-hours."]}}